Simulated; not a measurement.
{"formula": "FeWO4", "space_group": "P2/c", "property": "a calculation that gave no result", "of": {"calculation": "a search for hops corrected by DFT", "settings": {"ion": "O", "by": "vacancy", "directions": 1}}, "method": {"name": "a search for hops corrected by DFT, for the crystal as relaxed in r²SCAN+U (U = 2.5 eV on Fe and 3 eV on W)", "program": "UPET 0.3.1, and the DFT code"}, "notes": ["The remaining notes are on the crystal's structure and ground state.", "In our tests on oxides, the gap in r²SCAN with a U missed measured ones by 0.5 eV on average, and was about as often too wide as too narrow.", "r²SCAN+U can choose the wrong magnetic order, or give one to a crystal that really has none."], "caution": "Some of these results are doubtful; see the notes after them.", "structure": {"cell": {"a": 4.763, "b": 5.686, "c": 4.995, "beta": 90.15}, "sites": [["Fe", "2e", 0, 0.1718, 0.25], ["W", "2f", 0.5, 0.6799, 0.25], ["O", "4g", 0.2456, 0.1247, 0.6069], ["O", "4g", 0.2888, 0.3911, 0.0652]], "relaxed_in": "r²SCAN+U (U = 2.5 eV on Fe and 3 eV on W)", "starting_structure": "a measured one from the Crystallography Open Database"}, "ground_state": {"method": "r²SCAN+U", "program": "dft", "energy_above_hull_meV_per_atom": 0, "magnetic_order": "antiferromagnetic"}, "notes_on_the_results": {"notes": ["Those differ slightly, which adds to the error of any difference between the runs, and can by itself fail a check.", "No barrier is given for O by vacancies, since DFT didn't settle the saddle in 10 steps from the learned potential's structure. The search ran in the learned potential PET-OMat, in a supercell of 48 atoms that repeats every 7.6 Å, with the crystal's lattice held. The vacancy is made by removing O²⁻, against a uniform background charge. As the potential relaxes it in this supercell, without DFT, the vacancy is lowest at O1. It is 0.29 eV higher at O2. In r²SCAN+U, O2 is the lowest, and O1 is 0.31 eV higher. Energies are counted from the vacancy's lowest form, and the potential's values, in the same supercell, are in brackets. Those values and all of the potential's other figures below come from structures that the potential relaxed and DFT didn't. The potential's figures are counted from its own lowest form, which it puts 0.29 eV below the one that is lowest in r²SCAN+U. The vacancy's hops calculated in r²SCAN+U are one from O1 to O1, of 3.01 Å, with its saddle at 2.68 eV (1.08); one from O1 to O1, of 2.87 Å along ⟨012⟩, at 3.46 eV (0.95). DFT's steps broke off before they had settled the saddle at 3.46 eV, so that energy is only the last step's, and is no result. The potential's own energies, on structures that it relaxed and DFT didn't, give 0.95 eV in this supercell. DFT has no energy for the saddle that limits the path, so none of its figures counts as a value. In the supercell the potential has 1.08 eV for the saddle that limits its own easiest path, and on the same structures, with no atom moved, a second potential, MACE-MPA-0, has 0.74 eV.", "The remaining notes are on the crystal's structure and ground state.", "The lowest calculated mixture of competing phases rests on the fitted energy of Fe, with which that metal's compounds are usually off by 0.1 eV for each of its atoms, and seldom by over 0.3. Alloys and other metal-rich compounds of Fe are left out in r²SCAN+U, and one of them might lower the mixture."]}, "run_times": {"this_calculation": ["The learned potential PET-OMat, relaxations and nudged elastic bands for a vacancy's hops, then single points of the smaller cell in MACE-MPA-0 (47 atoms, at least 9 paths, minima and saddles relaxed again with 287 atoms): 14 min on 16 vCPUs (Intel Xeon).", "The learned potential PET-OMat, finite-difference Hessian to precondition DFT's steps, 4 runs (47 atoms): 18 to 44 s each on 4 vCPUs (AMD EPYC), summing to 1.7 min.", "r²SCAN+U single point, 24 runs (47 atoms, 1 k-point, spin-polarised, charged cell): 5.7 to 20 min each on 4 vCPUs, summing to 4.0 h.", "r²SCAN+U single point, 12 runs (47 atoms, 1 k-point, spin-polarised, charged cell): 21 s to 3.5 min each on 4 vCPUs, summing to 17 min.", "Together these used 21 vCPU-hours."]}}